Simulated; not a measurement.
{"formula": "Co5Ir2", "space_group": "C2/m", "property": "Mössbauer parameters", "of": {"nucleus": "193Ir"}, "method": {"name": "r²SCAN", "program": "dft", "known_error": "These runs use the DFT code's usual PAW data, as the ground state did."}, "notes": ["The hyperfine field rests on the calculated magnetic order, leaves out its orbital and dipolar parts, which can be as large, and isn't given as a value. It has hardly been tested at this nucleus, and may be several times off.", "Spin–orbit coupling is left out, which can move the gradients at and beside Ir. In our tests it moved some heavy elements' by next to nothing, and Bi's in Bi₂Se₃ by over half.", "The gradients are those of the magnetic state, whose order, uneven filling of the orbitals or slight distortion can give a site a gradient or an asymmetry that the structure's symmetry forbids.", "The remaining notes are on the crystal's structure and ground state.", "r²SCAN puts the magnetic metals Cr, Fe and Co too low in energy beside many of their compounds, so one that has been made can seem unstable, most of all where that element is among its competing phases.", "The magnetic orders were compared without spin–orbit coupling, which is strong on Ir, and can change which is lowest.", "r²SCAN can give a metal moments that are too large, or that the real one lacks, and can choose the wrong order."], "structure": {"cell": {"a": 8.148, "b": 3.639, "c": 5.798, "beta": 98.09}, "sites": [["Co", "2a", 0, 0, 0], ["Co", "4i", 0.1444, 0, 0.4261], ["Co", "4i", 0.2852, 0, 0.8583], ["Ir", "4i", 0.4267, 0, 0.2807]], "relaxed_in": "r²SCAN", "starting_structure": "a calculated one from the Alexandria database"}, "values": {"sites": {"Ir": {"isomer_shift_mm_per_s": 0.65, "quadrupole_splitting_mm_per_s": -0.63, "Vzz_1e21_V_per_m2": -4.02, "asymmetry": 0.29, "Vzz_axis": "along its bonds to Co and Ir", "contact_hyperfine_field_T": null}}}, "ground_state": {"method": "r²SCAN", "program": "dft", "energy_above_hull_meV_per_atom": 36, "magnetic_order": "ferromagnetic"}, "notes_on_the_results": {"notes": ["The parameters are for atoms at rest. Velocities are for the γ ray of 73 keV. The splitting has the sign of eQVzz, for the ground level's tabulated quadrupole moment Q of +751 mb (Stone, IAEA, INDC(NDS)-0833, 2021).", "At Ir the calculation gives a contact hyperfine field of −87.1 T, counted as positive along the crystal's net spin moment.", "By Löwdin's projections in the DFT code, Ir's d orbitals hold 8.14 electrons, and dxy + dx²−y² − (dxz + dyz)/2 − dz² is +0.04, with z along the axis of Vzz. These counts move charge from anions to cations, so they compare only between sites with like neighbours, and to about 0.03 electron. A positive imbalance makes Vzz more positive, but uneven p orbitals, which aren't counted, often outweigh it.", "The isomer shift is against Ir metal, from the density at the nucleus by a straight line that is fitted to the measured shifts of 7 sites. So few sites make the known error itself unsure, and five of them are complex ions, which we calculated in salts of our own choice."]}, "run_times": {"this_property": ["r²SCAN single point with electric field gradients (7 atoms, 4,732 k-points, spin-polarised): 90 s on 16 vCPUs (Intel Xeon).", "r²SCAN single point with electric field gradients on a coarser k-mesh as a check (7 atoms, 2,304 k-points, spin-polarised): 2.3 min on 16 vCPUs (Intel Xeon).", "r²SCAN single point (7 atoms, 1,080 k-points, spin-polarised): 60 s on 16 vCPUs (AMD EPYC).", "Together these used 77 vCPU-minutes."]}}